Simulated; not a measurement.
{"formula": "Li4PdPuO6", "space_group": "C2", "property": "orbital make-up of the electronic states", "method": {"name": "r²SCAN+U (U = 1 eV on Pu), with Löwdin's projections of the states", "program": "dft", "known_error": "We haven't tested it with a U on an f shell, and without a U another choice of orbitals often changes a share by 10 to 60% of itself, and typically moves a centre by 0.1 eV, or by 0.3 for an early metal's d and 0.7 for a metal's p."}, "notes": ["The DFT code projects the states on free atoms' orbitals, made orthogonal by Löwdin's method, and our own script averages over energy, so counts and shares are approximate.", "A shell's centre is the mean energy of the middle 80% of its filled states, over all its element's atoms, and its marks are the means around their 10% and 90% points. Its count includes its share of the bonds, so a formally empty shell has one too.", "What a shell has below the lowest energy that is counted, as in the 2s bands of N, O and F, is left out, so its count can be short.", "Energies are from the valence-band top, and states are counted down to −12 eV. A shell may have gaps between its marks, so its centre is a mean and needn't be a level. Weight in a distant band can pull a mark far out, and the centre too.", "The U lowers the filled states of the shell that it acts on and raises the empty ones, so these figures depend on its size.", "In reality the 5f states of Pu are much changed by spin–orbit coupling and by correlation, which are left out, so their figures are only a rough guide.", "The shares of the highest filled and the lowest empty state are means over any states that are degenerate with them. Those within 0.3 eV can differ, since a flatter band nearby can outweigh that state.", "The rest of the states lies in shells that aren't named, such as most elements' outer s, or in no orbital, as between the atoms. Most metals' empty p shells aren't projected on, so their neighbours' counts and shares take in part of that weight.", "The d shell of Pu is wide enough to take in part of the neighbours' states, so its weight in the filled states can be too high.", "The remaining notes are on the crystal's structure and ground state.", "With spin–orbit coupling a gap in r²SCAN+U is usually too narrow, so it needn't be nearer the real one than the gap without.", "r²SCAN+U can choose the wrong magnetic order, or give one to a crystal that really has none."], "caution": "The crystal's structure or ground state is in some doubt; see the notes after the results.", "structure": {"cell": {"a": 5.259, "b": 9.343, "c": 5.217, "beta": 106.93}, "sites": [["Li", "2a", 0, 0, 0], ["Li", "2a", 0, 0.2808, 0], ["Li", "2a", 0, 0.6016, 0], ["Li", "2b", 0, 0.4662, 0.5], ["Pd", "2b", 0, 0.1321, 0.5], ["Pu", "2b", 0, 0.8005, 0.5], ["O", "4c", 0.2184, 0.2876, 0.7389], ["O", "4c", 0.2419, 0.1308, 0.2585], ["O", "4c", 0.2301, 0.9789, 0.741]], "relaxed_in": "r²SCAN+U (U = 1 eV on Pu)", "starting_structure": "a calculated one from the Open Quantum Materials Database"}, "values": {"filled_shells": {"Pd 4d": {"electrons_per_atom": 8.0, "centre_eV": -4.51, "lower_mark_eV": -6.0, "upper_mark_eV": -1.4}, "Pu 6d": {"electrons_per_atom": 1.5, "centre_eV": -4.22, "lower_mark_eV": -5.9, "upper_mark_eV": -2.4}, "Pu 5f": {"electrons_per_atom": 4.9, "centre_eV": -1.04, "lower_mark_eV": -3.3, "upper_mark_eV": 0.0}, "O 2p": {"electrons_per_atom": 4.9, "centre_eV": -3.17, "lower_mark_eV": -5.6, "upper_mark_eV": -1.5}}, "shares_within_0.3_eV_of_the_valence_band_top_percent": {"Pu 5f": 75, "O 2p": 20, "Pd 4d": 2, "the rest": 2}, "shares_within_0.3_eV_of_the_conduction_band_bottom_percent": {"O 2p": 45, "Pd 4d": 38, "Pu 5f": 7, "Pu 6d": 2, "the rest": 7}, "shares_of_the_highest_filled_state_percent": {"Pu 5f": 86, "O 2p": 12, "Pd 4d": 1, "the rest": 1}, "shares_of_the_lowest_empty_state_percent": {"O 2p": 42, "Pd 4d": 40, "Pu 5f": 6, "Pu 6d": 1, "the rest": 10}}, "ground_state": {"method": "r²SCAN+U", "program": "dft", "energy_above_hull_meV_per_atom": 60, "magnetic_order": "antiferromagnetic"}, "notes_on_the_results": {"notes": ["The remaining notes are on the crystal's structure and ground state.", "The ground state's moments on plutonium are the spins alone, without the orbital moments that spin–orbit coupling brings. The real moments on plutonium, and their order, may be quite different, or they may vanish.", "The electrons with a U may settle in several states, and this is the lowest that a search found in this cell."]}, "run_times": {"this_property": ["r²SCAN+U single point with density of states (24 atoms, 75 k-points, 726-point k-mesh for the density of states, spin-polarised): 3.1 min on 16 vCPUs (Intel Xeon)."]}}